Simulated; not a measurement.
{"formula": "Ce2O2Se", "space_group": "P-3m1", "property": "magnetic ground state among collinear orders", "method": {"name": "r²SCAN", "program": "dft", "known_error": "On compounds of Ce, Yb and the actinides in our tests, it told rightly whether a magnet has a net moment or is an antiferromagnet in 29 of 41, and gave moments to 30 of 43 that have no magnetic order. Its competing phases and elements may have used any of our builds. Put on one zero, their energies agreed within 0.13 meV per atom in nine of ten, but about one magnetic run in fifty ended in another state."}, "notes": ["The moments are spins alone, and a site's is that within a sphere whose radius is about 0.4 of its atom's shortest bond.", "r²SCAN leaves the 4f electron of trivalent Ce at the Fermi level, which can make an insulator a metal. A partly filled 4f shell has several states in r²SCAN, and a calculation can end in one that is up to 0.1 eV per atom above the lowest.", "Beside the open 4f shell of trivalent Ce, Eu or Yb, the gap in r²SCAN usually opens at the 4f levels, and was 4 to 8 times too narrow in our tests on five oxides.", "The moment on Ce is the spin alone, without the orbital moment, which opposes the spin and is usually larger."], "caution": "Some of these results are doubtful; see the notes after them.", "structure": {"cell": {"a": 4.027, "c": 7.107}, "sites": [["Ce", "2d", "1/3", "2/3", 0.2895], ["O", "2d", "1/3", "2/3", 0.6246], ["Se", "1a", 0, 0, 0]], "relaxed_in": "r²SCAN", "starting_structure": "a calculated one from the Materials Project"}, "values": {"magnetic_order": "antiferromagnetic", "kind_of_order_is_decided_in_this_method": true, "net_moment_μB_per_formula_unit": 0.0, "site_moments_μB": {"Ce": [0.9, -0.9]}, "list_of_orders": [{"order": "the ground state's order (spins opposed in all of the Ce–Ce pairs at 3.79 Å, none at 4.73 Å and none at 6.21 Å)", "energy_meV_per_magnetic_atom": -3.8}, {"order": "spins opposed in all of the Ce–Ce pairs at 3.79 Å, all at 4.73 Å and all at 6.21 Å", "energy_meV_per_magnetic_atom": -2.8}, {"order": "spins opposed in 1/3 of the Ce–Ce pairs at 3.79 Å, 1/3 at 4.73 Å and all at 6.21 Å", "energy_meV_per_magnetic_atom": -0.2}, {"order": "parallel spins", "energy_meV_per_magnetic_atom": 0}]}, "ground_state": {"method": "r²SCAN", "program": "dft", "energy_above_hull_meV_per_atom": 0}, "notes_on_the_results": {"notes": ["By their coarse meshes of k-points, the list's energies can be several meV off.", "An estimate puts this formula's other structure higher. It rests on a stored DFT result in the DFT code's r²SCAN.", "Spins are opposed in all of the Ce–Ce pairs at 3.79 Å and in none at 4.03 Å. The spins form (001) layers 3.0 to 4.1 Å apart, two up and two down. The pairs that Se bridges at over 140° are Ce–Se–Ce at 6.21 Å (180°), all parallel.", "This is the lowest state found from nine collinear starts. The list's distances and energies, per Ce, are from rougher runs with fewer k-points, on the structure relaxed from parallel spins. With the full k-points, and relaxed only where that promised a gain, this state lies 3.8 meV per Ce below parallel spins. Relaxing this order promised next to no gain, so its structure is the one to which the parallel start relaxed. The list leaves out further states, from +0.9 up."]}}